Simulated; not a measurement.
{"formula": "TaRh3", "space_group": "R-3m", "property": "Bader charges", "method": {"name": "r²SCAN, with Bader's analysis of the density", "program": "our DFT code", "known_error": "In our tests on over 100 crystals, our DFT code's and VASP's mean charges of an element differed by 0.01 e in the median, and by about 0.3 e at most, in perchlorates, where our DFT code's match a calculation with all the electrons."}, "notes": ["A Bader charge is not an oxidation state: in a salt it's usually smaller, and in an alloy it also counts how the atoms share the space.", "Our own script averages the atoms' charges, and gives any maximum of the density on a bond between two like atoms of a non-metal or metalloid to those atoms.", "Electrons between the atoms, as in an electride, count as an atom's unless the density has a maximum there.", "The values leave out spin–orbit coupling."], "structure": {"cell": {"a": 5.483, "c": 19.947}, "sites": [["Ta", "3a", 0, 0, 0], ["Ta", "6c", 0, 0, 0.219], ["Rh", "9e", 0.5, 0, 0], ["Rh", "18h", 0.1638, 0.8362, 0.556]], "relaxed_in": "r²SCAN", "starting_structure": "a calculated one from the Alexandria database"}, "values": {"mean_charges_e": {"Ta": 1.58, "Rh": -0.53}, "mean_basin_volumes_Å3": {"Ta": 12.2, "Rh": 15.2}}, "ground_state": {"method": "r²SCAN", "program": "our DFT code", "energy_above_hull_meV_per_atom": 16, "magnetic_order": "none"}, "notes_on_the_results": {"notes": ["The remaining notes are on the crystal's structure and ground state.", "The crystal lies 16 meV per atom above another structure of this formula, a measured one (COD 1537859) in space group Pm-3m."]}, "run_times": {"this_property": ["Our DFT code, r²SCAN single point with Bader charges (12 atoms, 675 k-points): 60 s on 4 vCPUs (Intel Xeon)."]}}